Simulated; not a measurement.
{"formula": "Ni2SbAs", "space_group": "Pbcm", "property": "Mössbauer parameters", "of": {"nucleus": "121Sb"}, "method": {"name": "r²SCAN", "program": "dft", "known_error": "In our tests its isomer shifts missed 16 measured ones by 0.5 mm/s on average, and its quadrupole couplings missed 83 measured ones of various elements, three of them Sb's, by 10% in the median."}, "notes": ["The parameters are for atoms at rest. Velocities are for the γ ray of 37.13 keV. The coupling is eQVzz, for the ground level's tabulated quadrupole moment Q of −543 mb (Stone, IAEA, INDC(NDS)-0833, 2021).", "The isomer shift is against InSb, from the density at the nucleus by a straight line that is fitted to the measured shifts of 16 sites. In our tests that line put InSb itself at +0.47 mm/s, and not at zero. How well it ranks similar crystals hasn't been tested.", "Spin–orbit coupling is left out, which can move the gradients at and beside Sb. In our tests it moved some heavy elements' by next to nothing, and Bi's in Bi₂Se₃ by over half."], "values": {"sites": {"Sb": {"isomer_shift_mm_per_s": 0.25, "quadrupole_coupling_mm_per_s": -4.18, "Vzz_1e21_V_per_m2": 9.53, "asymmetry": 0.29, "Vzz_axis": "along c"}}}, "structure": {"cell": {"a": 7.504, "b": 6.556, "c": 5.076}, "sites": [["Ni", "4c", 0.1061, 0.25, 0], ["Ni", "4c", 0.6457, 0.25, 0], ["Sb", "4d", 0.3733, 0.0886, 0.25], ["As", "4d", 0.122, 0.5764, 0.25]], "relaxed_in": "r²SCAN", "starting_structure": "a calculated one from the Alexandria database"}, "ground_state": {"method": "r²SCAN", "program": "dft", "energy_above_hull_meV_per_atom": 23, "magnetic_order": "none"}, "notes_on_the_results": {"notes": ["By Löwdin's projections, Sb's valence shell holds 1.71 s and 3.44 p electrons, of which the p orbital along the axis of Vzz holds 1.09 electrons, and the two across it 1.17 each on average. These counts move charge from anions to cations, so they compare only between sites with like neighbours, and to about 0.03 electron. In our tests an imbalance of under 0.2 electron followed the gradient poorly. In a few test crystals an s electron was worth about −19 mm/s of shift, and a p electron +1."]}, "run_times": {"this_property": ["r²SCAN single point with electric field gradients, 2 runs (16 atoms): 11 s (350 k-points) and 20 s (756 k-points) on 16 vCPUs (AMD EPYC).", "r²SCAN single point (16 atoms, 350 k-points): 42 s on 16 vCPUs (Intel Xeon).", "Together these used 19 vCPU-minutes."]}}